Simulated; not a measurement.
{"formula": "Y2ZnAl2", "space_group": "Immm", "property": "magnetic ground state among collinear orders", "method": {"name": "r²SCAN", "program": "dft", "known_error": "On metals with no moment on V to Ni or in an f shell in our tests, it told rightly whether a magnet has a net moment or is an antiferromagnet in 4 of 7, gave moments to 7 of 18 that have no magnetic order, and made weak magnets' moments several times too large. Its competing phases and elements may have used any of our builds. Put on one zero, their energies agreed within 0.13 meV per atom in nine of ten, but about one magnetic run in fifty ended in another state."}, "notes": ["The moments are spins alone, and a site's is that within a sphere whose radius is about 0.4 of its atom's shortest bond.", "The polarisation is averaged over about 0.1 eV."], "caution": "Some of these results are doubtful; see the notes after them.", "values": {"magnetic_order": "ferromagnetic", "kind_of_order_is_decided_in_this_method": true, "net_moment_μB_per_formula_unit": 0.99, "magnetisation_T": 0.1, "site_moments_μB": {"Y": 0.2}, "spin_polarisation_at_fermi_level_percent": 18, "list_of_orders": [{"order": "parallel spins", "energy_meV_per_magnetic_atom": 0}, {"order": "no moments", "energy_meV_per_magnetic_atom": 16.4}]}, "structure": {"cell": {"a": 4.158, "b": 5.699, "c": 9.388}, "sites": [["Y", "4i", 0, 0, 0.295], ["Zn", "2b", 0, 0.5, 0.5], ["Al", "4g", 0, 0.2603, 0]], "relaxed_in": "r²SCAN", "starting_structure": "a calculated one from the Alexandria database"}, "ground_state": {"method": "r²SCAN", "program": "dft", "energy_above_hull_meV_per_atom": 81}, "notes_on_the_results": {"notes": ["By their coarse meshes of k-points, the list's energies can be several meV off.", "The crystal lies 81 meV per atom above another structure of this formula, one from Alexandria in space group C2/m.", "DFT often gives a metal weak moments that the real one lacks, so this one's may not be real.", "This is the lowest state found from 12 collinear starts. The list's distances and energies, per Y, are from rougher runs with fewer k-points, on the structure relaxed from parallel spins. With the two compared states relaxed and with the full k-points, the best other state lies 16.3 meV per Y higher."]}}